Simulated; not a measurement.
{"formula": "Tl2HgAuCl6", "space_group": "C2/m", "property": "relaxed structure and formation energy", "method": {"name": "r²SCAN+rVV10", "program": "our DFT code"}, "notes": ["A learned potential took the relaxation's first steps, and DFT finished it. No distortion of lower symmetry was looked for, except any that an order of spins or orbitals brings, so the crystal may be unstable against one.", "The values with spin–orbit coupling rest on a further run, with no atom moved and the spins started along c. All the others leave it out. In our tests on six compounds, our DFT code and VASP differed by 0.01 eV per atom on average in the coupling's effect on the formation energy.", "The hull is built from a list of measured and predicted phases of these elements, in the same method. Most of those were relaxed by a learned potential and then loosely by DFT, which in a few left the potential's cell as it was.", "In our tests the cohesive energies of 22 transition metals missed by 0.4 eV per atom on average, and a compound carries its elements' errors in proportion.", "Without spin–orbit coupling, which lowers free atoms of Tl, Pb, Bi and Po, the cohesive energy is too high.", "A label such as Cl1 counts that element's sites, in the structure's order.", "Through its 9 Cl, Tl shares faces with 1 Tl, 1 Hg and 2 Au, edges with 4 Tl, 3 Hg and 1 Au, and corners with 6 Tl and 1 Au. Through its 6 Cl, Hg shares faces with 2 Tl, edges with 6 Tl, and corners with 6 Au. Through its 6 Cl, Au shares faces with 4 Tl, edges with 2 Tl, and corners with 2 Tl and 6 Hg.", "Our list of phases has no other structure of this formula, so none was compared.", "Its gap is called direct or indirect in the zone of the magnetic cell, which is twice as large as the crystal's primitive cell and folds its bands.", "Without a U, the gap in r²SCAN+rVV10 of a compound with moments on an open d shell can be several times too narrow.", "r²SCAN+rVV10 can choose the wrong magnetic order, or give one to a crystal that really has none."], "values": {"formation_energy_eV_per_atom": -0.867, "energy_above_hull_meV_per_atom": 45, "cohesive_energy_eV_per_atom": 2.58, "band_gap_eV": 0.65, "gap_is_direct": false, "least_direct_gap_eV": 0.69, "density_g_per_cm3": 6.0, "volume_Å3_per_atom": 28.22, "magnetic_order": "antiferromagnetic", "kind_of_order_is_decided_in_this_method": true, "net_moment_μB_per_formula_unit": 0.0, "formation_energy_with_spin_orbit_eV_per_atom": -0.827, "band_gap_with_spin_orbit_eV": 0.63, "dimensions_of_bonding": 3, "is_polar": false, "nearest_neighbours_Å": {"Hg–Cl": 2.34, "Au–Cl": 2.43, "Tl–Cl": 3.18}, "neighbours": {"Tl": "9 Cl at 3.18 to 3.68 Å", "Hg": "6 Cl (2 at 2.34 and 4 at 3.00 Å, the nearest two 180° apart)", "Au": "6 Cl (4 at 2.43 and 2 at 3.14 Å) [AuCl₄ square]", "Cl1": "1 Hg at 2.34 Å, 1 Au at 3.14 Å and 3 Tl (1 at 3.29 and 2 at 3.68 Å)", "Cl2": "1 Au at 2.43 Å, 1 Hg at 3.00 Å and 3 Tl (1 at 3.18, 1 at 3.29 and 1 at 3.47 Å)"}, "lowest_mixture_of_other_formulas": [{"formula": "TlHgCl3", "space_group": "Pnma", "share_of_atoms": 0.5, "formation_energy_eV_per_atom": -1.022, "structure_is_from": "the Materials Project"}, {"formula": "TlAuCl4", "space_group": "C2/c", "share_of_atoms": 0.36, "formation_energy_eV_per_atom": -0.794, "structure_is_from": "the Materials Project"}, {"formula": "Tl2Cl3", "space_group": "Pnma", "share_of_atoms": 0.1, "formation_energy_eV_per_atom": -1.147, "structure_is_from": "the Materials Project"}, {"formula": "Au", "share_of_atoms": 0.04}], "energy_above_that_mixture_meV_per_atom": 45}, "structure": {"cell": {"a": 11.563, "b": 6.943, "c": 8.02, "beta": 118.75}, "sites": [["Tl", "4i", 0.2168, 0, 0.7042], ["Hg", "2a", 0, 0, 0], ["Au", "2d", 0, 0.5, 0.5], ["Cl", "4i", 0.229, 0, 0.1222], ["Cl", "8j", 0.053, 0.2535, 0.3325]], "relaxed_in": "r²SCAN+rVV10", "before_relaxation": {"source": "a calculated one from the Alexandria database", "space_group": "C2/m", "cell": {"a": 11.975, "b": 7.225, "c": 8.243, "beta": 116.93}, "sites": [["Tl", "4i", 0.2139, 0, 0.6869], ["Hg", "2a", 0, 0, 0], ["Au", "2d", 0, 0.5, 0.5], ["Cl", "4i", 0.2174, 0, 0.1028], ["Cl", "8j", 0.0579, 0.2597, 0.3414]]}}, "notes_on_the_results": {"notes": ["The formation energy is relative to hcp Tl, solid Hg, fcc Au and Cl₂ molecules.", "Spin–orbit coupling changes the gap by at most a third, and on average narrows the direct gaps by under a third of the least one, so the bands are taken not to be inverted by it."], "on_the_method": {"known_error": "On compounds with a large volume per atom in our tests, it missed measured formation enthalpies by 0.06 eV per atom and volumes by 1.7% on average. Its competing phases and elements may have used any of our builds. Put on one zero, their energies agreed within 0.13 meV per atom in nine of ten, but about one magnetic run in fifty ended in another state."}}, "run_times": {"relaxation_and_ground_state": ["The learned potential PET-MAD, first guess at the structure, which DFT may not use (10 atoms): 11 s on 4 vCPUs (AMD EPYC).", "Our DFT code, r²SCAN+rVV10 single point, 6 runs (10 atoms): from 6 s (48 k-points, light settings) to 40 s (36 k-points, spin-polarised) on 4 vCPUs (Intel Xeon), summing to 88 s.", "Our DFT code, r²SCAN+rVV10 single point, 6 runs (spin-polarised): from 5 s to 12 s (both of those: 20 atoms, 24 k-points, light settings) on 16 vCPUs, summing to 56 s.", "Our DFT code, r²SCAN+rVV10 relaxation, 5 runs (spin-polarised): from 13 s (10 atoms, 144 k-points, 2 steps) to 35 s (20 atoms, 40 k-points, 7 steps) on 16 vCPUs (Intel Xeon), summing to 1.9 min.", "Our DFT code, r²SCAN+rVV10 single point with band energies, 4 runs (20 atoms, spin-polarised): from 11 s (24 k-points, bands at 13 k-points) to 2.2 min (72 k-points, bands at 146 k-points) on 16 vCPUs, summing to 4.2 min.", "Our DFT code, r²SCAN+rVV10+SOC single point with band energies, 2 runs (20 atoms, 24 k-points): 51 s (bands at 13 k-points) and 87 s (with a search for the band edges over many further k-points) on 16 vCPUs (Intel Xeon).", "Together these used 2.6 vCPU-hours."]}}